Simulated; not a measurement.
{"step": "CH3CH2CH2C* → CH3CH2CHC* + H*", "face": "IrAl(110)", "about": "Part of a network of reactions for the thermal atomic layer deposition of IrAl on itself. The slab was cut from the crystal at rev-vdW-DF2's lattice (a = 3.006 Å), and is 6.5 Å thick, with its lowest 50% of atoms held and Al and Ir outermost. In rev-vdW-DF2 it had the lowest surface energy, by only 1 to 3%, of 8 endings of 5 low-index faces that aren't polar, each in its smallest cell, at chemical potentials midway between those of the film's equilibria with its two neighbouring solids. In rev-vdW-DF2's tests of this slab with Cl, CO and an adatom, a finer k-mesh than the energies' moved an energy of adsorption by up to 0.04 eV (2.2%), a wider cell (where the site was the same) by 0.02 eV (1.0%), and more held layers by 0.08 eV (4.1%), where the percentages are of those energies' mean size.", "method": "Plane-wave PAW DFT in our DFT code. rev-vdW-DF2 made the structures and vibrations, from starts that learned potentials proposed, and r²SCAN+rVV10, optB88-vdW and RPBE are single points on those structures. optB88-vdW is close kin to rev-vdW-DF2, so their agreement shows little, and RPBE has no dispersion, so it binds large fragments too weakly. A star marks what is adsorbed. Each fragment is alone in its cell on a clean face, where a film that grows is crowded and rough. Energies are electronic, with no zero-point energy unless they say so. The slab is Al32Ir32, with its lowest 32 atoms held, in a cell of 1.02 nm² by 25 Å, with a dipole correction. Its k-mesh is 2×2 shifted for structures and 3×3 for energies, which are extrapolated from a Gaussian smearing of 0.2 eV. Each energy had a search for lower electronic states. rev-vdW-DF2's also tested for a magnet, and the other methods have spin only where it found one. Wavenumbers are with the slab held still, so by the reduced mass the stretch of a bond to one of its atoms is too low, by up to about half where that atom is much the lighter. Reactants and products are each at their lowest found, and apart, from runs that aren't among those timed here. Atoms count as bonded within 1.22 times the sum of their covalent radii plus 0.1 Å, and hollows of different stacking aren't told apart.", "search": "The learned potential PET-MAD began 18 scans and 40 guesses with the bonds half made, and refined the lowest, which it also tried at 24 other places. Another learned potential climbed from 32 copies of the lowest tops. DFT tried 3 of the lowest paths, and a lower one may exist. Moves between sites and conformers are taken to be faster than the step. One calculator jumped between all these structures, which is the likely cause of any warning on its trajectory's energy.", "known_errors": ["Against 15 barriers of small molecules on Ru, Rh, Ir and NiAl, derived from measurements (three are those of functionals that match molecular beams, one of them RPBE), the mean absolute error was 0.41 eV (46% of the mean size) in rev-vdW-DF2, 0.50 (55%) in r²SCAN+rVV10, 0.35 (39%) in optB88-vdW and 0.16 (18%) in RPBE. On average rev-vdW-DF2 put the 7 from the gas 0.56 eV (77%) too low, the 5 splittings on the surface 0.29 eV (31%) too low and the 3 recombinations 0.28 eV (22%) too high. In rev-vdW-DF2, 29 differences between them of over 0.2 eV (0.87 on average) were 58% off, and 86% had the right sign. So rev-vdW-DF2 missed our pass mark (0.2 eV and 25%, with differences under 50% off and 85% right in sign). RPBE met it. Trends between faces are barely tested. No measured case had a halogen, a precursor or a large ligand, or was on Mo or a silicide.", "A random 162 steps were searched again on PET-MAD alone, about three times as hard and from another seed. In rev-vdW-DF2 its top was over 0.1 eV lower (about 14% of a typical barrier) in 24, and that much higher in 11. Only 10 of the lower ones were converged saddles that lead to the products, and those were at most 0.5 eV lower.", "As a test of the program alone, VASP made r²SCAN+rVV10 single points on the same structures for 1099 steps of smaller fragments without spin. Its barriers differed from our DFT code's by a mean 0.004 eV (0.6% of their mean size), and by at most 0.03."], "outcome": "The top is a saddle that was converged on DFT's forces, with a negative curvature along its mode. DFT relaxations from its two sides gave the structures before and after it. Those could stop at 0.05 eV/Å, so either may be a shelf and no true minimum.", "top_above_the_reactants_eV": {"rev-vdW-DF2": 0.67, "r²SCAN+rVV10": 0.66, "optB88-vdW": 0.69, "RPBE": 0.95, "range": "0.29 eV, 39% of their mean size (0.03 eV without RPBE)"}, "reaction_energy_eV": {"rev-vdW-DF2": -0.15, "r²SCAN+rVV10": -0.17, "optB88-vdW": -0.14, "RPBE": 0.0, "range": "0.17 eV, 148% of their mean size (0.03 eV without RPBE)", "signs": "too near zero to tell"}, "rates": {"about": "By transition-state theory, at kT/h over the highest in free energy of the top and the two sides, with no tunnelling, diffusion or count of equivalent paths. Where two fragments meet, a constant is per site, and is to be multiplied by both coverages. The adsorbate's atoms vibrate harmonically on a rigid slab, with imaginary modes and those under 50 cm⁻¹ raised to that, which understates the entropy of what is loosely bound.", "°C": [200, 300, 400], "forward": {"rev-vdW-DF2_zero_point_change_to_the_top_eV": -0.13, "rev-vdW-DF2_prefactor_over_the_top_at_300_°C_per_s": "2.0e+12", "log10_rate_constant_per_s": {"rev-vdW-DF2": [6.4, 7.5, 8.2], "r²SCAN+rVV10": [6.6, 7.7, 8.4], "optB88-vdW": [6.2, 7.3, 8.1], "RPBE": [3.5, 5.0, 6.1], "range": [3.1, 2.7, 2.3], "range_without_RPBE": [0.4, 0.4, 0.3]}}, "backward": {"rev-vdW-DF2_zero_point_change_to_the_top_eV": 0.01, "rev-vdW-DF2_prefactor_over_the_top_at_300_°C_per_s": "1.2e+12", "log10_rate_constant_per_s": {"rev-vdW-DF2": [3.3, 4.8, 5.8], "r²SCAN+rVV10": [3.2, 4.7, 5.8], "optB88-vdW": [3.1, 4.6, 5.7], "RPBE": [1.8, 3.6, 4.8], "range": [1.5, 1.2, 1.0], "range_without_RPBE": [0.2, 0.2, 0.1]}}}, "in_rev-vdW-DF2": {"apart": {"CH3CH2CH2C*": "C to 2 Ir", "CH3CH2CHC*": "C to 1 Al and 2 Ir", "H*": "H to 1 Ir"}, "along_the_path": {"before": {"eV_against_the_top_on_the_structures_mesh": -0.02, "parting_C2–H4_Å": 1.25, "bonded": "C to 1 Al and 2 Ir; H to 1 Ir"}, "top": {"eV_against_the_top_on_the_structures_mesh": 0.0, "parting_C2–H4_Å": 1.47, "bonded": "C to 1 Al and 2 Ir; C to 1 Ir; H to 1 Ir"}, "after": {"eV_against_the_top_on_the_structures_mesh": -0.19, "parting_C2–H4_Å": 2.22, "bonded": "C to 1 Al and 2 Ir; C to 1 Ir; H to 1 Al and 1 Ir"}}, "at_the_top": {"bonds_to_the_slab_Å": {"C1–Al(s)": [1.93], "C1–Ir(s)": [2.05, 2.2], "C2–Ir(s)": [2.43], "H4–Ir(s)": [1.7]}, "own_bonds_Å": {"C1–C2": 1.43, "C2–C5": 1.52, "C5–C8": 1.53}, "bader_charge_e": -0.82, "bader_charges_e": {"C1": -0.87, "C2": -0.04, "C5": 0.06, "C8": 0.02}, "work_function_eV": {"clean": 5.22, "with_it": 4.48}, "d_band_centre_of_the_bonded_atoms_when_clean_eV": -1.69, "largest_move_of_a_slab_atom_Å": 0.3, "wavenumbers_cm-1": "536i 53 78 137 210 240 274 371 435 490 616 628 774 872 1001 1038 1085 1098 1210 1234 1279 1339 1365 1415 1445 1450 1772 2912 2914 2928 2949 2989 3017", "structure_Å": "C1 0.00 0.00 1.10; C2 0.92 0.28 2.16; H3 1.39 -0.60 2.64; H4 2.21 0.59 1.51; C5 0.71 1.44 3.12; H6 0.06 1.05 3.93; H7 0.13 2.23 2.62; C8 2.00 2.00 3.72; H9 2.62 2.46 2.93; H10 1.78 2.77 4.47; H11 2.59 1.21 4.21; Al(s) -1.25 1.04 0.06; Ir(s) 1.66 0.80 -0.09; Ir(s) -0.01 -1.62 -0.16"}}, "run_times": ["a search for a fragment's poses with the learned potential PET-MAD (75 atoms): 479 s on 16 vCPUs (Intel Xeon).", "a search for a step's saddles with the learned potential PET-MAD (75 atoms): 401 s on 16 vCPUs (Intel Xeon).", "rev-vdW-DF2 search for a saddle and its ends in our DFT code, with the learned potential PET-MAD choosing the steps (75 atoms): 457 s on 16 vCPUs (AMD EPYC).", "rev-vdW-DF2 relaxation of a slab in our DFT code (64 atoms): 18 s on 16 vCPUs (AMD EPYC).", "rev-vdW-DF2 single point on a slab in our DFT code, with a search for lower electronic states, 3 runs (64 to 75 atoms): 13 to 380 s each on 16 vCPUs (AMD EPYC, Intel Xeon).", "r²SCAN+rVV10 single point on a slab in our DFT code, with a search for lower electronic states, 2 runs (64 to 75 atoms): 79 to 178 s each on 16 vCPUs (AMD EPYC).", "optB88-vdW single point on a slab in our DFT code, with a search for lower electronic states, 2 runs (64 to 75 atoms): 30 to 56 s each on 16 vCPUs (AMD EPYC, Intel Xeon).", "RPBE single point on a slab in our DFT code, with a search for lower electronic states, 2 runs (64 to 75 atoms): 19 to 28 s each on 16 vCPUs (AMD EPYC).", "searches for saddles and their ends with a learned potential, and not DFT (75 atoms): 16 s on one shared H100.", "rev-vdW-DF2 force constants of an adsorbate by finite differences in our DFT code, 2 runs (75 atoms): 375 to 926 s each on 16 vCPUs (AMD EPYC)."]}